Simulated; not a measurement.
{"material": "PtBi on c-BN(110)", "family": "contacts to nitride semiconductors", "design": {"semiconductor": "c-BN", "face": "(110)", "contact": "PtBi"}, "name": "PtBi on c-BN(110)", "semiconductor": "c-BN", "semiconductor_face": "(110)", "contact": "PtBi", "contact_structure": "relaxed from COD 9008911", "contact_space_group": "P6_3/mmc", "spin": "none, so any magnetic order is left out", "terminating_element": null, "segregated_element": null, "method": "Periodic cells of alternating semiconductor and contact, each with two interfaces and its own orientation of the contact, which takes the strain. The learned potential PET-MAD chose each cell's endings and arrangement. Our DFT code then relaxed all but the semiconductor's middle in r²SCAN (PAW, 480 eV). A barrier joins r²SCAN's Fermi level to the bulk's HSE06 band edges through the electrostatic potential in that middle, with spin–orbit coupling in the valence edge. It and the interface energy are means of the cell's two interfaces. The interface energy is against the bulk semiconductor and the strained contact, whose strain energy is the learned potential's, at the chemical potentials given, which are in the middle of any range that is left free, and against the pure element for any added atoms. That with no reservoir has each cell at the potentials that favour it least, of those that the two crystals allow. A relaxation has settled once its forces are under 0.12 eV/Å and the next step promises under 0.03 eV, or once they are under 0.35 eV/Å and two steps have gained under 0.03 eV.", "check_against_measurements": {"summary": "This method failed its comparison with measurements on such contacts. Against published electron barriers of 13 contacts on GaN and AlN, it was 1.16 eV off (root mean square), though studies of n-type and p-type layers differ by more than that among themselves. Within one study, the difference between two contacts was 1.00 eV off, which is worse than the 0.42 eV of predicting none. AlGaN₂, BN, most compounds and interface energies are unchecked. That comparison came before the search was made to favour stoichiometric faces, and a rerun of most of its cases was still worse than predicting none. The calculated gaps of GaN and AlN are 3.15 and 5.61 eV, against a measured 3.43 (Liu et al., MRS Proceedings) and 6.02 (Physical Review B 82, 075208, 2010). So these values are this method's, and aren't known to be a real contact's.", "properties": {}}, "notes": ["with one cell, the barrier is that of the arrangement found, and another search could give a different one", "every interface is clean and at 0 K; the search lets the outer 3 to 4 Å of each crystal mix, which for a reactive metal can take up most or all of the contact, as that may be only 11 Å thick", "the search is short and can miss the lowest arrangement, and the barriers have no image lowering or band bending", "the k-mesh is shifted to leave out the zone's centre, so states at a band's very edge aren't sampled; a negative barrier means that the Fermi level lies in the band, and its size is rough", "VASP supplied the band edges' small steps from the k-mesh to the true extrema, and the spin–orbit shift", "in choosing the cells, any more or less N than a stoichiometric face has was priced at whichever end of the semiconductor's range of chemical potentials favours it least"], "electron_barrier_eV": 2.37, "hole_barrier_eV": 3.41, "hse06_band_gap_eV": 5.78, "interface_energy_J_per_m2": 3.42, "interface_energy_with_no_reservoir_J_per_m2": 3.5, "values_are": "means over the cells", "cells_without_a_result": 0, "barrier_standard_error_eV": 0.27, "barrier_standard_error_is": "from the 0.27 eV by which such a contact's cells usually scatter", "chemical_potentials_against_the_elements_eV": {"B": -1.32, "N": -1.32, "Pt": -0.28, "Bi": -0.28}, "cells": [{"contact_face": "(10-11)", "contact_strains_percent": [1.1, -6.9], "area_angstrom2": 55.4, "formula": "B90Bi20N90Pt18", "electron_barrier_eV": 2.37, "hole_barrier_eV": 3.41, "interface_energy_J_per_m2": 3.42, "rough_electron_barriers_at_the_semiconductors_upper_and_lower_faces_from_the_field_in_its_middle_eV": [2.11, 2.64], "k_mesh": [6, 2, 1], "largest_force_eV_per_angstrom": 0.204, "relaxation_settled": true, "thickest_mixed_layer_angstrom": 0.0, "contact_atoms": 38, "contact_atoms_over_3.6_angstrom_from_the_semiconductors": 31, "structure_from_the_learned_potential": {"lattice_angstrom": [[2.555, 3.613, 0.0], [-10.22, 7.227, 0.0], [-2.245, -0.827, 37.067]], "species": ["Bi", "Bi", "Pt", "Pt", "Pt", "Bi", "Bi", "Bi", "Bi", "Pt", "B", "N", "N", "N", "N", "N", "N", "B", "B", "B", "B", "B", "B", "N", "B", "N", "N", "N", "B", "B", "N", "N", "B", "B", "B", "N", "N", "N", "N", "N", "B", "B", "N", "B", "B", "B", "B", "N", "N", "N", "B", "N", "B", "B", "B", "N", "N", "B", "N", "N", "N", "N", "N", "N", "B", "B", "B", "B", "B", "B", "N", "N", "N", "N", "N", "N", "B", "B", "B", "B", "B", "B", "N", "N", "N", "N", "N", "N", "B", "B", "B", "B", "B", "B", "N", "N", "N", "N", "N", "N", "B", "B", "B", "B", "B", "B", "N", "N", "N", "N", "N", "N", "B", "B", "B", "B", "B", "B", "N", "N", "N", "N", "N", "N", "B", "B", "B", "B", "B", "B", "N", "N", "N", "N", "B", "B", "N", "N", "B", "B", "B", "B", "N", "N", "B", "B", "B", "N", "N", "B", "N", "B", "B", "N", "B", "B", "B", "B", "B", "B", "N", "N", "N", "N", "N", "N", "N", "N", "N", "B", "B", "B", "N", "B", "B", "N", "B", "N", "B", "B", "B", "B", "B", "B", "N", "N", "N", "N", "N", "N", "Bi", "Bi", "Bi", "Bi", "Pt", "Pt", "Pt", "Pt", "Pt", "Pt", "Bi", "Bi", "Bi", "Bi", "Pt", "Pt", "Bi", "Bi", "Pt", "Pt", "Bi", "Bi", "Pt", "Pt", "Bi", "Bi", "Pt", "Pt"], "cartesian_positions_angstrom": [[-3.688, 7.985, -14.42], [0.118, 2.615, -14.358], [-8.101, 8.491, -12.979], [-1.879, 6.678, -12.851], [0.168, 2.612, -11.558], [-6.176, 7.091, -11.511], [0.096, 5.353, -11.477], [-3.693, 5.24, -11.31], [-9.798, 7.002, -11.273], [-7.855, 5.728, -9.89], [-7.692, 7.269, -8.31], [-6.355, 8.074, -8.306], [-1.288, 4.43, -8.303], [-3.836, 4.436, -8.292], [-3.847, 8.051, -8.309], [1.266, 4.437, -8.3], [-8.956, 8.08, -8.294], [-0.004, 3.767, -8.076], [-5.11, 3.784, -8.074], [-0.002, 0.174, -8.082], [-2.555, 3.767, -8.062], [-5.108, 7.37, -8.045], [1.286, 1.785, -7.068], [-0.005, 2.67, -7.052], [-1.276, 1.784, -7.052], [-2.565, 6.293, -7.058], [-2.56, 2.661, -7.047], [-5.116, 6.282, -7.044], [-1.287, 5.401, -7.054], [-3.837, 5.407, -7.035], [-7.659, 9.898, -7.064], [-7.657, 6.303, -7.032], [-6.379, 9.028, -7.038], [-6.403, 5.418, -7.02], [-7.664, 7.226, -5.738], [-8.942, 8.121, -5.746], [-1.277, 0.89, -5.743], [-6.384, 8.126, -5.749], [-1.284, 4.509, -5.747], [-3.837, 4.506, -5.741], [0.006, -0.008, -5.732], [-0.001, 3.608, -5.727], [-6.39, 4.506, -5.743], [-2.557, 3.607, -5.717], [-5.114, 3.61, -5.714], [-5.114, 7.229, -5.705], [1.283, 1.803, -4.469], [-2.556, 2.699, -4.472], [-7.665, 6.318, -4.472], [-7.662, 9.932, -4.476], [-1.273, 1.801, -4.467], [-2.559, 6.314, -4.472], [-1.278, 5.416, -4.466], [-6.386, 9.032, -4.466], [-3.834, 5.416, -4.462], [-5.114, 6.313, -4.468], [0.001, 2.703, -4.477], [-6.394, 5.419, -4.461], [-6.387, 8.13, -3.194], [-3.832, 4.517, -3.194], [-6.387, 4.517, -3.194], [-1.278, 4.517, -3.194], [-8.942, 8.13, -3.194], [-1.278, 0.903, -3.194], [-7.665, 7.227, -3.194], [-5.11, 3.613, -3.194], [-5.11, 7.227, -3.194], [-2.555, 3.613, -3.194], [-10.22, 7.227, -3.194], [0.0, 3.613, -3.194], [-7.665, 6.323, -1.916], [-2.555, 6.323, -1.916], [-5.11, 6.323, -1.916], [-2.555, 2.71, -1.916], [-7.665, 9.936, -1.916], [0.0, 2.71, -1.916], [-6.387, 9.033, -1.916], [-3.832, 5.42, -1.916], [-6.387, 5.42, -1.916], [-1.278, 5.42, -1.916], [1.278, 1.807, -1.916], [-1.278, 1.807, -1.916], [-6.387, 8.13, -0.639], [-3.832, 4.517, -0.639], [-6.387, 4.517, -0.639], [-1.278, 4.517, -0.639], [-8.942, 8.13, -0.639], [-1.278, 0.903, -0.639], [-7.665, 7.227, -0.639], [-5.11, 3.613, -0.639], [-5.11, 7.227, -0.639], [-2.555, 3.613, -0.639], [0.0, 0.0, -0.639], [0.0, 3.613, -0.639], [-7.665, 6.323, 0.639], [-2.555, 6.323, 0.639], [-5.11, 6.323, 0.639], [-2.555, 2.71, 0.639], [-7.665, 9.936, 0.639], [0.0, 2.71, 0.639], [-6.387, 9.033, 0.639], [-3.832, 5.42, 0.639], [-6.387, 5.42, 0.639], [-1.278, 5.42, 0.639], [-8.942, 9.033, 0.639], [-1.278, 1.807, 0.639], [-6.387, 8.13, 1.916], [-3.832, 4.517, 1.916], [-6.387, 4.517, 1.916], [-1.278, 4.517, 1.916], [-8.942, 8.13, 1.916], [-1.278, 0.903, 1.916], [-7.665, 7.227, 1.916], [-5.11, 3.613, 1.916], [-5.11, 7.227, 1.916], [-2.555, 3.613, 1.916], [-10.22, 7.227, 1.916], [0.0, 3.613, 1.916], [-7.665, 6.323, 3.194], [-2.555, 6.323, 3.194], [-5.11, 6.323, 3.194], [-2.555, 2.71, 3.194], [-7.665, 9.936, 3.194], [0.0, 2.71, 3.194], [-6.387, 9.033, 3.194], [-3.832, 5.42, 3.194], [-6.387, 5.42, 3.194], [-1.278, 5.42, 3.194], [1.278, 1.807, 3.194], [-1.278, 1.807, 3.194], [-1.277, 4.514, 4.469], [-6.389, 4.516, 4.47], [-3.834, 4.513, 4.467], [-8.94, 8.132, 4.473], [-5.111, 3.616, 4.46], [0.002, 3.619, 4.459], [-6.388, 8.132, 4.474], [-1.277, 0.905, 4.473], [-7.663, 7.232, 4.46], [0.002, 0.008, 4.459], [-5.11, 7.231, 4.461], [-2.555, 3.618, 4.46], [-2.557, 6.326, 5.744], [-5.108, 6.324, 5.743], [-1.277, 5.428, 5.729], [-6.385, 5.424, 5.735], [1.279, 1.817, 5.735], [0.002, 2.718, 5.748], [-7.661, 6.328, 5.745], [-3.831, 5.422, 5.731], [-2.554, 2.713, 5.744], [-6.383, 9.042, 5.738], [-1.274, 1.817, 5.734], [-7.663, 9.942, 5.745], [-5.106, 3.614, 6.993], [-2.556, 3.616, 6.992], [0.001, 0.006, 6.993], [-5.11, 7.228, 6.991], [-7.665, 7.23, 6.993], [-0.001, 3.62, 6.996], [-6.385, 4.514, 7.013], [-3.832, 4.517, 7.013], [-6.389, 8.13, 7.016], [-1.28, 4.517, 7.009], [-8.944, 8.135, 7.018], [-1.278, 0.905, 7.017], [-2.554, 6.289, 8.321], [-7.664, 6.286, 8.325], [-5.116, 6.29, 8.32], [-3.836, 5.414, 8.327], [-6.387, 5.404, 8.332], [1.274, 1.804, 8.33], [-7.667, 9.905, 8.33], [-1.279, 5.41, 8.326], [-6.388, 9.021, 8.332], [-2.555, 2.675, 8.33], [-1.281, 1.795, 8.333], [-0.008, 2.678, 8.338], [-5.114, 3.782, 9.336], [-7.656, 7.384, 9.342], [-2.559, 3.787, 9.342], [0.002, 0.167, 9.352], [-5.108, 7.392, 9.343], [-0.003, 3.79, 9.348], [-3.833, 8.055, 9.574], [-8.937, 8.049, 9.578], [-3.835, 4.446, 9.571], [-6.388, 8.052, 9.58], [-1.28, 4.445, 9.577], [1.28, 4.44, 9.6], [-8.297, 8.877, 12.459], [-4.464, 3.397, 12.55], [-1.732, 1.44, 12.738], [-5.54, 6.972, 12.833], [-8.118, 6.087, 12.883], [-1.743, 4.155, 12.935], [-3.675, 5.546, 14.293], [-10.047, 7.418, 14.272], [-1.607, 1.423, 15.875], [-5.464, 6.847, 15.852], [-8.112, 6.015, 15.697], [-1.707, 4.197, 15.721], [1.109, 2.222, 16.101], [-5.303, 4.006, 16.108], [-7.197, 8.078, 17.58], [-3.356, 2.651, 17.582], [-1.404, 1.275, 18.924], [-5.242, 6.68, 18.919], [1.271, 2.09, 19.216], [-5.118, 3.89, 19.18], [-8.818, 6.511, 19.49], [-2.452, 4.716, 19.497], [-6.861, 5.098, 20.83], [-0.495, 3.348, 20.838], [-8.739, 9.174, 22.223], [-4.955, 3.769, 22.373], [-8.602, 6.33, 22.543], [-2.225, 4.565, 22.608]]}, "structure_relaxed_in_r2scan": {"lattice_angstrom": [[2.555, 3.613, 0.0], [-10.22, 7.227, 0.0], [-2.101, -0.935, 37.309]], "species": ["Bi", "Bi", "Pt", "Pt", "Pt", "Bi", "Bi", "Bi", "Bi", "Pt", "B", "N", "N", "N", "N", "N", "N", "B", "B", "B", "B", "B", "B", "N", "B", "N", "N", "N", "B", "B", "N", "N", "B", "B", "B", "N", "N", "N", "N", "N", "B", "B", "N", "B", "B", "B", "B", "N", "N", "N", "B", "N", "B", "B", "B", "N", "N", "B", "N", "N", "N", "N", "N", "N", "B", "B", "B", "B", "B", "B", "N", "N", "N", "N", "N", "N", "B", "B", "B", "B", "B", "B", "N", "N", "N", "N", "N", "N", "B", "B", "B", "B", "B", "B", "N", "N", "N", "N", "N", "N", "B", "B", "B", "B", "B", "B", "N", "N", "N", "N", "N", "N", "B", "B", "B", "B", "B", "B", "N", "N", "N", "N", "N", "N", "B", "B", "B", "B", "B", "B", "N", "N", "N", "N", "B", "B", "N", "N", "B", "B", "B", "B", "N", "N", "B", "B", "B", "N", "N", "B", "N", "B", "B", "N", "B", "B", "B", "B", "B", "B", "N", "N", "N", "N", "N", "N", "N", "N", "N", "B", "B", "B", "N", "B", "B", "N", "B", "N", "B", "B", "B", "B", "B", "B", "N", "N", "N", "N", "N", "N", "Bi", "Bi", "Bi", "Bi", "Pt", "Pt", "Pt", "Pt", "Pt", "Pt", "Bi", "Bi", "Bi", "Bi", "Pt", "Pt", "Bi", "Bi", "Pt", "Pt", "Bi", "Bi", "Pt", "Pt", "Bi", "Bi", "Pt", "Pt"], "cartesian_positions_angstrom": [[-3.861, 8.136, -14.529], [-0.008, 2.732, -14.542], [-8.282, 8.638, -13.036], [-2.046, 6.802, -13.01], [-0.034, 2.757, -11.756], [-6.34, 7.212, -11.6], [-0.056, 5.476, -11.667], [-3.85, 5.358, -11.515], [-9.957, 7.122, -11.33], [-7.959, 5.802, -9.994], [-7.7, 7.272, -8.363], [-6.349, 8.097, -8.327], [-1.284, 4.465, -8.287], [-3.833, 4.457, -8.285], [-3.823, 8.066, -8.284], [1.26, 4.471, -8.285], [-8.964, 8.108, -8.296], [-0.002, 3.79, -8.081], [-5.104, 3.792, -8.069], [-0.0, 0.201, -8.091], [-2.552, 3.794, -8.073], [-5.099, 7.4, -8.068], [1.288, 1.808, -7.097], [-0.003, 2.696, -7.046], [-1.278, 1.816, -7.07], [-2.556, 6.305, -7.046], [-2.56, 2.694, -7.047], [-5.111, 6.306, -7.047], [-1.279, 5.426, -7.065], [-3.834, 5.429, -7.062], [-7.658, 9.922, -7.063], [-7.655, 6.317, -7.04], [-6.376, 9.045, -7.071], [-6.4, 5.442, -7.054], [-7.666, 7.23, -5.766], [-8.941, 8.133, -5.754], [-1.278, 0.905, -5.74], [-6.386, 8.134, -5.751], [-1.279, 4.521, -5.739], [-3.832, 4.519, -5.738], [0.007, 0.005, -5.741], [0.002, 3.615, -5.732], [-6.389, 4.519, -5.737], [-2.552, 3.618, -5.728], [-5.113, 3.624, -5.724], [-5.117, 7.241, -5.728], [1.284, 1.797, -4.484], [-2.554, 2.708, -4.47], [-7.666, 6.325, -4.471], [-7.662, 9.934, -4.473], [-1.271, 1.803, -4.473], [-2.558, 6.32, -4.469], [-1.276, 5.419, -4.471], [-6.385, 9.034, -4.477], [-3.839, 5.42, -4.469], [-5.113, 6.325, -4.472], [0.005, 2.706, -4.47], [-6.396, 5.424, -4.469], [-6.387, 8.13, -3.194], [-3.832, 4.517, -3.194], [-6.387, 4.517, -3.194], [-1.278, 4.517, -3.194], [-8.942, 8.13, -3.194], [-1.278, 0.903, -3.194], [-7.665, 7.227, -3.194], [-5.11, 3.613, -3.194], [-5.11, 7.227, -3.194], [-2.555, 3.613, -3.194], [-10.22, 7.227, -3.194], [0.0, 3.613, -3.194], [-7.665, 6.323, -1.916], [-2.555, 6.323, -1.916], [-5.11, 6.323, -1.916], [-2.555, 2.71, -1.916], [-7.665, 9.936, -1.916], [0.0, 2.71, -1.916], [-6.387, 9.033, -1.916], [-3.832, 5.42, -1.916], [-6.387, 5.42, -1.916], [-1.278, 5.42, -1.916], [1.278, 1.807, -1.916], [-1.278, 1.807, -1.916], [-6.387, 8.13, -0.639], [-3.832, 4.517, -0.639], [-6.387, 4.517, -0.639], [-1.278, 4.517, -0.639], [-8.942, 8.13, -0.639], [-1.278, 0.903, -0.639], [-7.665, 7.227, -0.639], [-5.11, 3.613, -0.639], [-5.11, 7.227, -0.639], [-2.555, 3.613, -0.639], [0.0, 0.0, -0.639], [0.0, 3.613, -0.639], [-7.665, 6.323, 0.639], [-2.555, 6.323, 0.639], [-5.11, 6.323, 0.639], [-2.555, 2.71, 0.639], [-7.665, 9.936, 0.639], [0.0, 2.71, 0.639], [-6.387, 9.033, 0.639], [-3.832, 5.42, 0.639], [-6.387, 5.42, 0.639], [-1.278, 5.42, 0.639], [-8.942, 9.033, 0.639], [-1.278, 1.807, 0.639], [-6.387, 8.13, 1.916], [-3.832, 4.517, 1.916], [-6.387, 4.517, 1.916], [-1.278, 4.517, 1.916], [-8.942, 8.13, 1.916], [-1.278, 0.903, 1.916], [-7.665, 7.227, 1.916], [-5.11, 3.613, 1.916], [-5.11, 7.227, 1.916], [-2.555, 3.613, 1.916], [-10.22, 7.227, 1.916], [0.0, 3.613, 1.916], [-7.665, 6.323, 3.194], [-2.555, 6.323, 3.194], [-5.11, 6.323, 3.194], [-2.555, 2.71, 3.194], [-7.665, 9.936, 3.194], [0.0, 2.71, 3.194], [-6.387, 9.033, 3.194], [-3.832, 5.42, 3.194], [-6.387, 5.42, 3.194], [-1.278, 5.42, 3.194], [1.278, 1.807, 3.194], [-1.278, 1.807, 3.194], [-1.277, 4.517, 4.468], [-6.388, 4.517, 4.467], [-3.832, 4.518, 4.467], [-8.944, 8.13, 4.468], [-5.11, 3.616, 4.465], [0.0, 3.616, 4.463], [-6.388, 8.13, 4.468], [-1.278, 0.905, 4.469], [-7.666, 7.229, 4.464], [-0.002, 0.002, 4.464], [-5.11, 7.229, 4.464], [-2.555, 3.615, 4.466], [-2.554, 6.321, 5.743], [-5.109, 6.324, 5.745], [-1.277, 5.418, 5.744], [-6.385, 5.419, 5.742], [1.275, 1.807, 5.744], [-0.0, 2.713, 5.745], [-7.664, 6.321, 5.743], [-3.832, 5.419, 5.743], [-2.552, 2.707, 5.745], [-6.388, 9.033, 5.744], [-1.275, 1.806, 5.745], [-7.667, 9.936, 5.746], [-5.108, 3.621, 7.001], [-2.556, 3.62, 7.003], [0.002, 0.007, 7.003], [-5.11, 7.235, 7.004], [-7.666, 7.23, 7.002], [-0.0, 3.623, 7.003], [-6.385, 4.52, 7.012], [-3.83, 4.522, 7.013], [-6.391, 8.132, 7.014], [-1.279, 4.52, 7.015], [-8.941, 8.134, 7.015], [-1.276, 0.906, 7.017], [-2.552, 6.306, 8.319], [-7.666, 6.298, 8.322], [-5.111, 6.302, 8.322], [-3.83, 5.433, 8.342], [-6.387, 5.426, 8.344], [1.276, 1.813, 8.344], [-7.667, 9.912, 8.321], [-1.275, 5.434, 8.344], [-6.388, 9.038, 8.346], [-2.551, 2.693, 8.328], [-1.277, 1.817, 8.346], [0.0, 2.69, 8.325], [-5.108, 3.796, 9.353], [-7.664, 7.397, 9.352], [-2.552, 3.802, 9.355], [-0.0, 0.171, 9.351], [-5.109, 7.406, 9.353], [-0.002, 3.794, 9.352], [-3.832, 8.073, 9.56], [-8.945, 8.066, 9.556], [-3.828, 4.469, 9.555], [-6.391, 8.068, 9.558], [-1.273, 4.464, 9.554], [1.278, 4.455, 9.564], [-8.199, 8.867, 12.719], [-4.424, 3.36, 12.756], [-1.717, 1.451, 12.977], [-5.509, 6.966, 13.014], [-8.069, 6.076, 13.158], [-1.723, 4.158, 13.174], [-3.658, 5.542, 14.49], [-10.019, 7.408, 14.491], [-1.638, 1.456, 16.013], [-5.497, 6.877, 15.968], [-8.13, 6.035, 15.968], [-1.734, 4.225, 15.966], [1.096, 2.248, 16.258], [-5.341, 4.037, 16.263], [-7.188, 8.076, 17.779], [-3.378, 2.675, 17.768], [-1.391, 1.284, 19.068], [-5.251, 6.691, 19.142], [1.271, 2.107, 19.359], [-5.139, 3.907, 19.359], [-8.844, 6.555, 19.677], [-2.474, 4.735, 19.624], [-6.889, 5.13, 20.992], [-0.492, 3.368, 20.939], [-8.767, 9.203, 22.424], [-4.952, 3.774, 22.482], [-8.634, 6.37, 22.713], [-2.219, 4.58, 22.711]]}}], "notes_on_the_results": {"notes": ["the search could add or remove atoms at the chemical potentials given, as if from a reservoir, and the interface energy includes what that gained; had the two crystals been their only source, with pure elements left over, the same cells would give 3.50 J/m², or less if those elements reacted in turn"]}, "run_times": ["structure search with the learned potential PET-MAD (218 atoms): 885 s on 16 vCPUs (AMD EPYC).", "r²SCAN relaxation in our DFT code (218 atoms): 741 s on 16 vCPUs (Intel Xeon).", "r²SCAN single point in our DFT code (218 atoms): 585 s on 16 vCPUs (Intel Xeon)."]}